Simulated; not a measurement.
{"formula": "Cr5Ge3", "space_group": "I4/mcm", "property": "relaxed structure and ground state", "method": {"name": "revPBE", "program": "dft", "in_general": "The crystal is relaxed with density functional theory in a plane-wave PAW code, using revPBE, a GGA functional, with spin. DFT starts from a learned potential's guess (PET-MAD or PET-OMat) where that lies near the starting structure, and from the starting structure too where the guess goes far. A few collinear magnetic orders are tried wherever a moment survives, and the relaxation keeps the starting symmetry unless such an order lowers it. All this is at 0 K, for perfectly ordered crystals, without zero-point energy, spin–orbit coupling, a Hubbard U or long-range dispersion forces."}, "caution": "Some of these results are doubtful; see the notes after them.", "values": {"volume_Å3_per_atom": 13.49, "density_g_per_cm3": 7.35, "formation_energy_eV_per_atom": 0.027, "band_gap_eV": 0.0, "magnetic_order": "antiferromagnetic", "net_spin_moment_μB_per_formula_unit": 0.0, "largest_atomic_spin_moment_μB": 1.85}, "structure": {"cell": {"a": 9.475, "c": 4.809}, "sites": [["Cr", "4b", 0, 0.5, 0.25], ["Cr", "16k", 0.0787, 0.2319, 0], ["Ge", "4a", 0, 0, 0.25], ["Ge", "8h", 0.1639, 0.6639, 0]], "relaxed_in": "revPBE", "starting_structure": "a calculated one from the Materials Project", "before_relaxation": {"space_group": "I4/mcm", "cell": {"a": 9.321, "c": 4.717}, "sites": [["Cr", "4b", 0, 0.5, 0.25], ["Cr", "16k", 0.0782, 0.2351, 0], ["Ge", "4a", 0, 0, 0.25], ["Ge", "8h", 0.1666, 0.6666, 0]]}}, "notes_on_the_results": {"notes": ["Relaxed Cr₅Ge₃: space group I4/mcm, 16 atoms in the primitive cell, 13.49 Å³ per atom, 7.35 g/cm³", "Neighbours: Cr1 has 10 Cr (2 at 2.40 and 8 at 2.91 Å) and 4 Ge at 2.50 Å. Cr2 has 6 Ge at 2.50 to 2.72 Å and 5 Cr (1 at 2.54, 2 at 2.83 and 2 at 2.91 Å). Ge1 has 2 Ge at 2.40 Å and 8 Cr at 2.61 Å. Ge2 has 10 Cr (4 at 2.50, 2 at 2.52 and 4 at 2.72 Å).", "Formation energy: 0.027 eV per atom, from antiferromagnetic bcc Cr (space group Im-3m) and Ge (space group Fd-3m).", "Magnetism: antiferromagnetic, with no net moment. Spins are opposed in all of the Cr2–Cr2 pairs at 2.54 Å and in half at 2.83 Å. The moments within atomic spheres, whose radii are about 0.4 of each atom's shortest bond and so grow with it, are Cr2 ±1.85, ±1.80 and ±1.77; Ge1 ±0.03 μB.", "This is the lowest state found from 91 collinear starts. On one structure close to the final one, rougher runs with fewer k-points give the states these energies in meV per magnetic atom, by the share of pairs that are opposed: all of Cr2–Cr2 at 2.54 Å and all at 2.83 Å, −73; this order (all of Cr2–Cr2 at 2.54 Å and half at 2.83 Å), −70; all of Cr1–Cr1 at 2.40 Å, none of Cr2–Cr2 at 2.54 Å and all at 2.83 Å (1.1 μB on Cr), −34; parallel (0.5 μB on only 4/5 of the Cr), 0. With each relaxed and with the full k-points, this state lies 46 meV per magnetic atom below the state without moments. The order that is lowest in the list ends 2.6 meV per magnetic atom above this one. The list leaves out further states, from −15.3 up. The atoms that count as magnetic here are 4/5 of the Cr.", "By our own fit to the orders' energies, the couplings compete. So a non-collinear order, which this search leaves out, may be lower.", "This order strains the crystal by up to 0.5% and shifts atoms by up to 0.05 Å, which is averaged out in the structure above.", "Band gap (revPBE): none, so it is a metal. The density of states at the Fermi level, averaged over about 0.1 eV, is 0.88 per eV per atom."], "on_the_method": {"caveats": ["By our own fit to the orders' energies, the couplings compete. So a non-collinear order, which this search leaves out, may be lower."]}}, "run_times": {"this_calculation": ["revPBE single point, 34 runs: from 7 s (16 atoms, 192 k-points, light settings) to 2.2 min (32 atoms, 80 k-points, spin-polarised, light settings) on 4 vCPUs, summing to 25 min.", "revPBE single point, 7 runs: from 12 s (32 atoms, 96 k-points, light settings) to 93 s (32 atoms, 324 k-points, spin-polarised) on 16 vCPUs, summing to 4.6 min.", "revPBE relaxation, 9 runs (spin-polarised): from 15 s (16 atoms, 180 k-points, 7 steps) to 3.5 min (32 atoms, 96 k-points, 9 steps) on 16 vCPUs, summing to 6.9 min.", "revPBE single point, 50 runs (16 atoms, spin-polarised): from 23 s to 20 min (both of those: 160 k-points, light settings) on 16 vCPUs, summing to 2.9 h.", "revPBE single point, 11 runs (16 atoms, spin-polarised): from 37 s (45 k-points) to 5.0 min (160 k-points, light settings) on 4 vCPUs, summing to 29 min.", "revPBE single point (32 atoms, 96 k-points, spin-polarised, light settings): 7.6 min on 32 vCPUs (AMD EPYC).", "revPBE single point with band energies, 2 runs (32 atoms, 324 k-points, spin-polarised): 2.6 min (bands at 171 k-points) and 2.6 min (bands at 172 k-points) on 16 vCPUs (AMD EPYC).", "Together these used 59 vCPU-hours."]}}